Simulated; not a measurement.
{"formula": "Pt5AgZn6", "space_group": "Cmmm", "property": "plasma frequency and Fermi velocity", "method": {"name": "r²SCAN", "program": "The DFT code and BoltzTraP2 26.3.1", "known_error": "In our tests on 28 metals, its plasma frequencies missed the measured ones by 13% in the median and were mostly too high, most of all in the magnets Fe and FeSn, at 1.7 and 2.6 times the measured."}, "notes": ["BoltzTraP2 interpolated the bands from 3678 irreducible k-points. The sums over the Fermi surface are at 300 K, without spin–orbit coupling. The plasma frequency is Drude's, unscreened. All electrons are taken to have one mean free path λ, which isn't calculated. Correlations that make electrons heavier are left out."], "values": {"plasma_frequency_eV": 6.84, "rms_fermi_velocity_1e5_m_per_s": 11.0, "resistivity_times_mean_free_path_1e-16_ohm_m2": 12.2, "lowest_plasma_frequency_eV": 5.94, "highest_plasma_frequency_eV": 8.28, "resistivity_times_mean_free_path_along_best_axis_1e-16_ohm_m2": 8.51, "resistivity_times_mean_free_path_along_worst_axis_1e-16_ohm_m2": 15.6}, "structure": {"cell": {"a": 4.029, "b": 12.069, "c": 7.08}, "sites": [["Pt", "2a", 0, 0, 0], ["Pt", "4i", 0, 0.334, 0], ["Pt", "4j", 0, 0.3346, 0.5], ["Ag", "2d", 0, 0, 0.5], ["Zn", "4l", 0, 0.5, 0.2436], ["Zn", "8n", 0, 0.1696, 0.2465]], "relaxed_in": "r²SCAN", "starting_structure": "a calculated one from the Alexandria database"}, "ground_state": {"method": "r²SCAN", "program": "dft", "energy_above_hull_meV_per_atom": 18, "magnetic_order": "none"}, "notes_on_the_results": {"notes": ["The plasma frequency is 8.28 eV along c, 6.04 along b and 5.94 along a, with a root mean square of 6.84. On their own k-mesh, these sums have 0.21 states per eV and atom at the Fermi level.", "The resistivity times λ is 8.51 × 10⁻¹⁶ Ω m² along c, 15.4 along b and 15.6 along a, with a harmonic mean of 12.2."]}, "run_times": {"this_property": ["r²SCAN single point with band energies, 13 runs (12 atoms, 300 k-points): from 11 s (bands at 88 k-points) to 31 s (bands at 920 k-points) on 16 vCPUs (AMD EPYC), summing to 5.1 min.", "BoltzTraP2, band interpolation and Boltzmann transport, 4 runs (12 atoms, 6 bands): from 11 s (88 irreducible k-points) to 20 s (1,367 irreducible k-points) on 4 vCPUs (AMD EPYC), summing to 55 s.", "BoltzTraP2, band interpolation and Boltzmann transport (12 atoms, 6 bands, 3,678 irreducible k-points): 50 s on 32 vCPUs (Intel Xeon).", "Together these used 1.9 vCPU-hours."]}}